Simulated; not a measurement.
{"formula": "ZnSnN2", "space_group": "I-42d", "property": "effective masses", "method": {"name": "r²SCAN without spin–orbit coupling or phonons, as the bare bands' conductivity masses, averaged over each edge's carriers at 300 K", "program": "The DFT code and BoltzTraP2 26.3.1"}, "notes": ["A carrier's mass is the harmonic mean over directions.", "The distance to the next band is the least at one k-point, among the states within 0.1 eV of the edge.", "A density-of-states mass gives the effective density of states at 300 K, and can lie under the conductivity mass where a band isn't parabolic."], "caution": "Some of these results are doubtful; see the notes after them.", "values": {"electron_mass_mₑ": 0.065, "electron_masses_by_direction_mₑ": {"in the ab plane": 0.064, "along c": 0.067}, "electron_density_of_states_mass_mₑ": 0.057, "effective_density_of_conduction_states_at_300_K_per_cm3": 3.5e+17, "conduction_bottom_at": "Γ", "distance_to_the_next_conduction_band_eV": 2.76, "hole_mass_mₑ": 0.99, "hole_masses_by_direction_mₑ": {"in the ab plane": 0.99, "along c": 0.99}, "hole_density_of_states_mass_mₑ": 2.6, "effective_density_of_valence_states_at_300_K_per_cm3": 1.1e+20, "valence_top_at": "Γ", "distance_to_the_next_valence_band_eV": 0.0}, "structure": {"cell": {"a": 4.746, "c": 9.574}, "sites": [["Zn", "4a", 0, 0, 0], ["Sn", "4b", 0, 0, 0.5], ["N", "8d", 0.2469, 0.25, 0.125]], "relaxed_in": "r²SCAN", "starting_structure": "a calculated one from the Open Quantum Materials Database"}, "ground_state": {"method": "r²SCAN", "program": "dft", "energy_above_hull_meV_per_atom": 8, "magnetic_order": "none"}, "notes_on_the_results": {"notes": ["Two bands meet at the valence top.", "The gap of these bands, 0.39 eV, is well under HSE06's with spin–orbit coupling, 1.18, so a light band's mass is probably too light.", "The remaining notes are on the crystal's structure and ground state.", "The crystal lies 8 meV per atom above another structure of this formula, one from the Materials Project in space group Pna2_1.", "In r²SCAN, a gap as narrow as this crystal's is often half the real one, or less."], "on_the_method": {"known_error": "These bands' gap is far from HSE06's, which our tests don't cover, and a light band's mass can then be off by a factor of two or more."}}, "run_times": {"this_property": ["r²SCAN single point with band energies, 4 runs (8 atoms, 200 k-points): from 6 s (bands at 50 k-points) to 33 s (bands at 154 k-points) on 4 vCPUs, summing to 84 s.", "r²SCAN single point with band energies, 2 runs (8 atoms, 200 k-points, bands at 320 k-points): 7 s each on 16 vCPUs (AMD EPYC).", "BoltzTraP2, band interpolation and Boltzmann transport (8 atoms, 4 bands, 643 irreducible k-points): 23 s on 4 vCPUs (Intel Xeon).", "Together these used 11 vCPU-minutes."]}}